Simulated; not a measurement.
{"formula": "SrNi2Sn", "space_group": "R-3m", "property": "orbital make-up of the electronic states", "method": {"name": "r²SCAN, with Löwdin's projections of the states", "program": "our DFT code", "known_error": "In our tests on 61 crystals, our DFT code and VASP agreed within 0.05 eV on a centre and 1 point on a share nine times in ten, but another choice of orbitals often changes a share by 10 to 60% of itself, and typically moves a centre by 0.1 eV, or by 0.3 for an early metal's d and 0.7 for a metal's p."}, "notes": ["Our DFT code projects the states on free atoms' orbitals, made orthogonal by Löwdin's method, and our own script averages over energy, so counts and shares are approximate.", "A shell's centre is the mean energy of the middle 80% of its filled states, over all its element's atoms, and its marks are the means around their 10% and 90% points. Its count includes its share of the bonds, so a formally empty shell has one too.", "Energies are from the Fermi level, and states are counted down to −12 eV, or −17 for Sn 5s and Sn 5p. A shell may have gaps between its marks, so its centre is a mean and needn't be a level. Weight in a distant band can pull a mark far out, and the centre too.", "Densities of states are of both spins, and are converged to about 5%, except beside narrow peaks and in dips. Those at the Fermi level are averaged over about 0.1 eV, so beside a steep edge they take in its tail.", "The rest of the states lies in shells that aren't named, such as most elements' outer s, or in no orbital, as between the atoms. Most metals' empty p shells aren't projected on, so their neighbours' counts and shares take in part of that weight.", "The empty d shell of Sr is projected on for the shares, and not for the counts.", "The d shell of Sr is wide enough to take in part of the neighbours' states, so its weight at the Fermi level can be too high.", "These states are calculated without spin–orbit coupling, which would split Sn 5p."], "structure": {"cell": {"a": 4.349, "c": 15.788}, "sites": [["Sr", "3a", 0, 0, 0], ["Ni", "6c", 0, 0, 0.1867], ["Sn", "3b", 0, 0, 0.5]], "relaxed_in": "r²SCAN", "starting_structure": "a calculated one from the Alexandria database"}, "values": {"filled_shells": {"Ni 3d": {"electrons_per_atom": 9.0, "centre_eV": -1.63, "lower_mark_eV": -2.9, "upper_mark_eV": -0.7}, "Sn 5s": {"electrons_per_atom": 1.5, "centre_eV": -8.19, "lower_mark_eV": -9.2, "upper_mark_eV": -4.7}, "Sn 5p": {"electrons_per_atom": 3.5, "centre_eV": -3.08, "lower_mark_eV": -5.0, "upper_mark_eV": -0.7}}, "states_at_the_fermi_level_per_eV_per_atom": 0.56, "mean_states_per_eV_per_atom_in_ranges_from_the_fermi_level": {"−1.5 to 0 eV": 1.55, "−0.3 to 0 eV": 0.63, "0 to 0.3 eV": 0.6, "0 to 1.5 eV": 0.5}, "shares_at_the_fermi_level_percent": {"Ni 3d": 55, "Sn 5p": 20, "Sr 4d": 12, "Sn 5s": 1, "the rest": 12}, "states_at_the_fermi_level_per_eV_per_atom_of_its_element": {"Sr 4d": 0.26, "Ni 3d": 0.62, "Sn 5s": 0.021, "Sn 5p": 0.46}}, "ground_state": {"method": "r²SCAN", "program": "our DFT code", "energy_above_hull_meV_per_atom": 76, "magnetic_order": "none"}, "notes_on_the_results": {"notes": ["Within 1.5 eV of the Fermi level the density of states, per eV and atom and averaged over about 0.1 eV, is highest (3.52) at −0.95 eV. It stays above half of that from −1.18 to −0.78 eV. Within 1.5 eV of the Fermi level it is lowest (0.29) at +0.70 eV."]}, "run_times": {"this_property": ["Our DFT code, r²SCAN single point with density of states, 2 runs (4 atoms, 10×10×10 k-mesh, 18×18×18 k-mesh for the density of states): 13 to 16 s each on 16 vCPUs (AMD EPYC).", "Of these, the runs added for the analysis of the shells (methods run: r²SCAN) used 4.3 vCPU-minutes.", "Of these, the runs added for the analysis of the Fermi level (methods run: r²SCAN) used 3.5 vCPU-minutes.", "A calculation may also rest on runs that weren't added for it."]}}